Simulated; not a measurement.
{"material": "amorphous Hf₀.₆Tb₀.₄O₁.₈ on monolayer WSe₂", "family": "amorphous insulators on monolayer channels", "design": {"channel": "WSe2", "host": "Hf", "guest": "Tb", "share": 0.4, "nitrogen": 0}, "what": "one cell of amorphous Hf₀.₆Tb₀.₄O₁.₈", "formula": "Hf21Tb14O63", "method": "Quenched from the melt with the learned potential PET-MAD, which also gave the vibrations, and relaxed with its cell in r²SCAN (our DFT code). The gap with vibrations is from one snapshot, so its difference from the gap at rest is noisy. A gap is at Γ. It passes over one filled level for every 20 anions, and up to as many empty ones that are spread over fewer than ten atoms. The optical permittivity is from r²SCAN in VASP.", "check_against_measurements": {"summary": "This method failed its check, against 20 barriers for holes by photoemission on MoS₂ and WS₂ of one or more layers. A change of insulator was 1.31 eV off (root mean square), where 0.5 was allowed and predicting no change gives 1.28. The values were 1.0 eV off, and the worst, one each of TiO₂ and ZnO, 2.5 eV. Three changes of channel on silica were 0.95 eV off, against 0.57. Six conduction edges by internal photoemission were from 0.4 eV too low to 1.4 eV too high. These figures are from before hydrogen was tethered to the anions in the melt. The channel's gap, which the barrier for electrons subtracts, is unchecked, as are the density, the permittivity and the bonds.", "properties": {}}, "known_limit": "Where our DFT code holds a lanthanide's 4f shell in the core, it uses pslibrary's PAW files with an added f projector. That projector was set by agreement with VASP, so a repeat in VASP isn't wholly independent.", "caveats": ["The learned potential treated Tb as Y. DFT has Tb with its 4f shell in the core, so the edges leave out any 4f levels.", "By our own rule, a cell is partly crystallised if its cations' strongest Bragg peak is over half a perfect crystal's. Glassy ones have 0.15 to 0.4 of it, and some lie between.", "The hybrid's gaps of these glasses can miss those of real films by about 2 eV either way. Silica's is 9.9 eV against a measured 8.9 (Afanas'ev and Stesmans, 2000)."], "quench_ps": 14.1, "partly_crystallised": false, "density_g_cm3": 8.334, "optical_permittivity_zz": 3.846, "gap_ev": {"r2scan": 4.142, "hse06": 5.17, "dielectric_dependent_pbe0": 6.013, "dielectric_dependent_pbe0_with_vibrations": 5.582}, "cations": {"Hf": {"anions_around": 6.095, "median_bond_angstrom": 2.097}, "Tb": {"anions_around": 6.357, "median_bond_angstrom": 2.314}}, "largest_force_left_ev_angstrom": 0.052, "structure_from_learned_potential": {"lattice_angstrom": [[11.196, 0.0, 0.0], [0.0, 11.196, 0.0], [0.0, 0.0, 11.196]], "sites_fractional": [["O", 0.4715, 0.437, 0.7153], ["O", 0.0156, 0.9228, 0.5775], ["O", 0.2397, 0.4977, 0.5894], ["O", 0.0812, 0.6741, 0.6488], ["Hf", 0.1422, 0.254, 0.639], ["Tb", 0.9521, 0.722, 0.2558], ["O", 0.6099, 0.0013, 0.5009], ["Hf", 0.2371, 0.3277, 0.9515], ["Hf", 0.8644, 0.4151, 0.6209], ["O", 0.8236, 0.0945, 0.3906], ["O", 0.807, 0.03, 0.836], ["Hf", 0.4834, 0.0758, 0.3853], ["O", 0.344, 0.6786, 0.7593], ["O", 0.6005, 0.191, 0.2544], ["O", 0.9467, 0.8045, 0.0845], ["Hf", 0.6159, 0.4919, 0.8185], ["O", 0.5055, 0.9337, 0.2638], ["O", 0.725, 0.5245, 0.6776], ["Hf", 0.6466, 0.814, 0.2627], ["Tb", 0.5146, 0.3588, 0.338], ["O", 0.288, 0.5063, 0.9611], ["O", 0.0986, 0.207, 0.2358], ["Tb", 0.1823, 0.5612, 0.7854], ["O", 0.218, 0.9053, 0.0472], ["Tb", 0.7982, 0.8992, 0.0031], ["Hf", 0.4046, 0.5233, 0.0918], ["Tb", 0.9647, 0.2498, 0.3801], ["O", 0.0847, 0.3752, 0.035], ["Hf", 0.267, 0.1654, 0.1942], ["O", 1.0, 0.8949, 0.3519], ["O", 0.3753, 0.2169, 0.3291], ["O", 0.8736, 0.2626, 0.2039], ["O", 0.5639, 0.432, 0.1135], ["Hf", 0.9805, 0.9969, 0.7357], ["Hf", 0.0835, 0.5644, 0.5096], ["Tb", 0.9392, 0.4848, 0.9683], ["Tb", 0.4525, 0.8525, 0.5592], ["O", 0.3948, 0.078, 0.0871], ["Hf", 0.4361, 0.6438, 0.3444], ["O", 0.6777, 0.7563, 0.0932], ["O", 0.61, 0.6189, 0.2643], ["Tb", 0.0801, 0.8168, 0.9523], ["Tb", 0.1582, 0.9804, 0.4366], ["Hf", 0.4039, 0.5713, 0.6148], ["Hf", 0.685, 0.9446, 0.7169], ["O", 0.4976, 0.9147, 0.7332], ["O", 0.6799, 0.1338, 0.0233], ["O", 0.0994, 0.1542, 0.4856], ["O", 0.5453, 0.23, 0.4994], ["O", 0.6718, 0.8232, 0.8518], ["O", 0.4284, 0.8716, 0.9655], ["O", 0.5232, 0.6006, 0.9438], ["O", 0.8217, 0.0347, 0.6139], ["O", 0.7953, 0.3191, 0.4718], ["O", 0.7463, 0.9474, 0.2019], ["Tb", 0.2936, 0.0318, 0.9034], ["Hf", 0.7556, 0.2015, 0.863], ["O", 0.9034, 0.0652, 0.0712], ["O", 0.3423, 0.7001, 0.4864], ["Tb", 0.9056, 0.6806, 0.7268], ["O", 0.9268, 0.8444, 0.8307], ["O", 0.3463, 0.3283, 0.1049], ["O", 0.8924, 0.5792, 0.5291], ["O", 0.8818, 0.2884, 0.9488], ["O", 0.6226, 0.1211, 0.7191], ["O", 0.0237, 0.1699, 0.7322], ["O", 0.1369, 0.9592, 0.8171], ["O", 0.2628, 0.9986, 0.2625], ["O", 0.5494, 0.6817, 0.666], ["O", 0.3903, 0.7076, 0.1732], ["O", 0.7914, 0.7754, 0.3708], ["O", 0.3803, 0.4914, 0.27], ["O", 0.3564, 0.9938, 0.4793], ["O", 0.1747, 0.161, 0.0139], ["O", 0.6127, 0.3224, 0.8754], ["O", 0.0905, 0.6274, 0.3513], ["Hf", 0.4962, 0.7647, 0.8435], ["Hf", 0.8657, 0.9234, 0.4666], ["O", 0.7525, 0.5411, 0.9281], ["O", 0.5581, 0.7656, 0.4218], ["O", 0.0309, 0.3819, 0.5311], ["O", 0.3827, 0.2164, 0.8873], ["Hf", 0.7598, 0.123, 0.1933], ["O", 0.1854, 0.3627, 0.7853], ["Hf", 0.7156, 0.1704, 0.5456], ["Hf", 0.6905, 0.5786, 0.0988], ["Tb", 0.6932, 0.6493, 0.5156], ["Hf", 0.9995, 0.2126, 0.0769], ["O", 0.9545, 0.4814, 0.7595], ["O", 0.5121, 0.5209, 0.4693], ["O", 0.0514, 0.6343, 0.905], ["O", 0.2923, 0.1703, 0.6591], ["Hf", 0.3661, 0.8959, 0.138], ["O", 0.7821, 0.2734, 0.6947], ["O", 0.7742, 0.8094, 0.6099], ["Tb", 0.4624, 0.239, 0.7044], ["Tb", 0.5163, 0.2365, 0.0412], ["O", 0.8562, 0.5611, 0.1487]]}, "structure_after_r2scan": {"lattice_angstrom": [[11.498, -0.309, 0.008], [-0.309, 11.004, 0.087], [0.008, 0.087, 11.003]], "sites_fractional": [["O", 0.4622, 0.4193, 0.7355], ["O", 0.9992, 0.9107, 0.5906], ["O", 0.2671, 0.435, 0.558], ["O", 0.1137, 0.6646, 0.6218], ["Hf", 0.1635, 0.263, 0.628], ["Tb", 0.9328, 0.7039, 0.2795], ["O", 0.6369, 0.0106, 0.4757], ["Hf", 0.242, 0.3286, 0.9402], ["Hf", 0.8759, 0.4344, 0.6142], ["O", 0.8401, 0.1096, 0.3849], ["O", 0.8092, 0.0362, 0.8373], ["Hf", 0.4939, 0.0718, 0.3879], ["O", 0.3445, 0.6816, 0.7363], ["O", 0.6105, 0.1924, 0.2566], ["O", 0.9192, 0.7977, 0.1061], ["Hf", 0.618, 0.4984, 0.8124], ["O", 0.4966, 0.9342, 0.2623], ["O", 0.7177, 0.497, 0.6673], ["Hf", 0.6341, 0.8207, 0.2724], ["Tb", 0.5262, 0.3603, 0.3379], ["O", 0.2942, 0.5112, 0.9555], ["O", 0.1074, 0.2201, 0.2289], ["Tb", 0.1722, 0.5744, 0.8008], ["O", 0.2145, 0.9003, 0.0482], ["Tb", 0.7883, 0.9034, 0.0115], ["Hf", 0.4036, 0.5174, 0.0912], ["Tb", 0.9767, 0.2684, 0.3744], ["O", 0.0884, 0.382, 0.009], ["Hf", 0.2679, 0.1648, 0.1939], ["O", 0.9914, 0.8916, 0.3613], ["O", 0.3887, 0.2095, 0.3223], ["O", 0.8876, 0.2767, 0.1951], ["O", 0.5617, 0.4273, 0.1238], ["Hf", 0.9719, 0.0109, 0.7417], ["Hf", 0.1464, 0.5577, 0.4877], ["Tb", 0.9311, 0.4973, 0.9728], ["Tb", 0.4051, 0.8254, 0.5725], ["O", 0.3889, 0.076, 0.0869], ["Hf", 0.4328, 0.633, 0.3455], ["O", 0.6626, 0.7596, 0.1044], ["O", 0.6049, 0.6149, 0.2815], ["Tb", 0.0549, 0.8285, 0.9758], ["Tb", 0.1528, 0.9826, 0.4393], ["Hf", 0.4036, 0.5389, 0.625], ["Hf", 0.6863, 0.9429, 0.7154], ["O", 0.5072, 0.8975, 0.7165], ["O", 0.683, 0.1355, 0.0245], ["O", 0.109, 0.1627, 0.4765], ["O", 0.5546, 0.2299, 0.5027], ["O", 0.6602, 0.8333, 0.864], ["O", 0.4175, 0.8698, 0.9609], ["O", 0.5221, 0.5995, 0.9564], ["O", 0.8264, 0.0427, 0.6119], ["O", 0.8064, 0.3336, 0.4636], ["O", 0.7374, 0.9573, 0.2118], ["Tb", 0.2835, 0.0309, 0.8991], ["Hf", 0.7566, 0.2085, 0.8586], ["O", 0.9056, 0.0688, 0.0728], ["O", 0.3146, 0.659, 0.4783], ["Tb", 0.9363, 0.7188, 0.679], ["O", 0.9144, 0.8428, 0.835], ["O", 0.3463, 0.3286, 0.097], ["O", 0.8738, 0.6001, 0.5196], ["O", 0.8831, 0.2962, 0.9444], ["O", 0.6308, 0.1188, 0.7149], ["O", 0.0381, 0.1797, 0.725], ["O", 0.1211, 0.961, 0.821], ["O", 0.251, 0.9936, 0.2639], ["O", 0.5565, 0.6455, 0.7001], ["O", 0.3905, 0.7022, 0.1776], ["O", 0.773, 0.7819, 0.377], ["O", 0.381, 0.4767, 0.2751], ["O", 0.3596, 0.9866, 0.4829], ["O", 0.1742, 0.1606, 0.01], ["O", 0.6156, 0.3177, 0.8689], ["O", 0.0887, 0.6099, 0.3337], ["Hf", 0.4968, 0.7606, 0.8516], ["Hf", 0.8541, 0.9336, 0.4611], ["O", 0.7439, 0.543, 0.9339], ["O", 0.5329, 0.7667, 0.4399], ["O", 0.0396, 0.4005, 0.5292], ["O", 0.3833, 0.2155, 0.8871], ["Hf", 0.766, 0.135, 0.1934], ["O", 0.1918, 0.3784, 0.7748], ["Hf", 0.7272, 0.1804, 0.5398], ["Hf", 0.6817, 0.5795, 0.1042], ["Tb", 0.6812, 0.645, 0.5238], ["Hf", 0.0066, 0.221, 0.0702], ["O", 0.9542, 0.5216, 0.7592], ["O", 0.5095, 0.5152, 0.4824], ["O", 0.0703, 0.6433, 0.9391], ["O", 0.2904, 0.1588, 0.6692], ["Hf", 0.3591, 0.8933, 0.1376], ["O", 0.8052, 0.2748, 0.6891], ["O", 0.7649, 0.8137, 0.612], ["Tb", 0.4702, 0.2245, 0.704], ["Tb", 0.5196, 0.2331, 0.0407], ["O", 0.839, 0.5555, 0.1594]]}, "run_times": ["r²SCAN and HSE06 on the channel in our DFT code, 2 runs (3 to 12 atoms): 24 to 45 s each on 16 vCPUs (AMD EPYC, Intel Xeon).", "melt, quench and vibrations of the glass with PET-MAD, 6 runs (98 atoms): 1,477 to 5,778 s each on 4 vCPUs (AMD EPYC).", "r²SCAN relaxation of the glass in our DFT code, 6 runs (98 atoms): 142 to 826 s each on 16 vCPUs (AMD EPYC, Intel Xeon).", "levels of the glass in our DFT code, once with HSE06 and twice with dielectric-dependent PBE0, 6 runs (98 atoms): 425 to 675 s each on 16 vCPUs (AMD EPYC).", "melt and quench of the film with PET-MAD, 16 runs (124 atoms): 1,790 to 3,581 s each on 4 vCPUs (AMD EPYC).", "relaxation of the sheet on the film with PET-MAD and D3, 16 runs (160 atoms): 363 to 1,003 s each on 4 vCPUs (AMD EPYC).", "r²SCAN+rVV10 relaxation of the stack in our DFT code, 16 runs (160 atoms): 100 to 178 s each on 16 vCPUs (AMD EPYC, Intel Xeon)."]}